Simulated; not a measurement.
{"formula": "CdBeTe2", "space_group": "I-42d", "property": "Seebeck coefficient against doping and temperature", "of": {"carriers": "electrons"}, "method": {"name": "Boltzmann equation at a constant relaxation time, on HSE06's bands with spin–orbit coupling, as our own script fitted them to its levels and r²SCAN's", "program": "The DFT code and BoltzTraP2 26.3.1"}, "notes": ["BoltzTraP2 interpolated the bands from 188 k-points that symmetry leaves distinct, and misses further points near the edges by about 2 meV.", "Each mass is that of one parabolic band with as many electrons and the same conductivity or Seebeck coefficient.", "The values without an axis are for grains of all orientations side by side.", "While one sign of carrier conducts, the coefficient depends on how the relaxation time changes with energy, and not on its length. The second set of values has scattering in proportion to the density of states, which in doped crystals missed measurements by more, nearly always falling short, and sometimes had the wrong sign.", "Doping only moves the Fermi level in the static crystal's bands, which is crude at 10²¹ per cm³. Phonon drag and polarons are left out, and whether the crystal can be so doped or so heated isn't calculated.", "The remaining notes are on the crystal's structure and ground state.", "The gap in r²SCAN+rVV10 is typically 20 to 30% too narrow, by our tests.", "With spin–orbit coupling a gap in r²SCAN+rVV10 is usually too narrow, so it needn't be nearer the real one than the gap without."], "caution": "Some of these results are doubtful; see the notes after them.", "structure": {"cell": {"a": 6.141, "c": 11.774}, "sites": [["Cd", "4a", 0, 0, 0], ["Be", "4b", 0, 0, 0.5], ["Te", "8d", 0.3002, 0.25, 0.125]], "relaxed_in": "r²SCAN+rVV10", "starting_structure": "a calculated one from the Alexandria database"}, "values": {"net_doping_per_cm3": [1e+18, 1e+19, 1e+20, 1e+21], "seebeck_coefficient_microvolt_per_K": {"300 K": [-452, -261, -120, -49], "600 K": [-587, -392, -217, -93], "900 K": [-670, -472, -284, -132]}, "seebeck_coefficient_with_scattering_by_density_of_states_microvolt_per_K": {"300 K": [-367, -187, -58, -9], "600 K": [-484, -290, -122, -25], "900 K": [-556, -360, -177, -47]}, "seebeck_coefficient_by_axis_microvolt_per_K": {"a": {"300 K": [-449, -258, -116, -49], "600 K": [-583, -388, -214, -95], "900 K": [-668, -471, -284, -134]}, "c": {"300 K": [-476, -294, -145, -45], "600 K": [-618, -422, -236, -85], "900 K": [-682, -484, -290, -119]}}, "conductivity_over_relaxation_time_1e18_per_ohm_m_s": {"300 K": [0.073, 0.71, 6.7, 67], "600 K": [0.068, 0.68, 6.7, 63], "900 K": [0.065, 0.65, 6.4, 57]}, "conductivity_over_relaxation_time_by_axis_1e18_per_ohm_m_s": {"a": {"300 K": [0.099, 0.97, 8.8, 85], "600 K": [0.09, 0.9, 8.7, 80], "900 K": [0.084, 0.84, 8.3, 74]}, "c": {"300 K": [0.02, 0.2, 2.5, 31], "600 K": [0.025, 0.25, 2.7, 28], "900 K": [0.026, 0.26, 2.7, 25]}}, "fermi_level_above_the_conduction_band_bottom_eV": {"300 K": [-0.06, 0.0, 0.1, 0.32], "600 K": [-0.2, -0.08, 0.07, 0.3], "900 K": [-0.37, -0.19, 0.01, 0.27]}, "conductivity_mass_in_electron_masses": {"300 K": [0.39, 0.4, 0.42, 0.42], "600 K": [0.41, 0.41, 0.42, 0.45], "900 K": [0.43, 0.43, 0.44, 0.49]}, "seebeck_mass_in_electron_masses": {"300 K": [0.72, 0.75, 0.97, 1.6], "600 K": [1.0, 1.1, 1.2, 1.7], "900 K": [1.3, 1.3, 1.4, 1.7]}, "highest_power_factor_over_relaxation_time_1e10_W_per_m_K2_s": {"300 K": 17, "600 K": 55, "900 K": 100}, "doping_at_that_power_factor_per_cm3": {"300 K": 6e+20, "600 K": 8e+20, "900 K": 1e+21}, "seebeck_coefficient_at_that_power_factor_microvolt_per_K": {"300 K": -66, "600 K": -102, "900 K": -132}, "with_a_coefficient_of_at_least_100_microvolt_per_K": {"highest_power_factor_over_relaxation_time_1e10_W_per_m_K2_s": {"300 K": 12}, "doping_at_that_power_factor_per_cm3": {"300 K": 2e+20}, "seebeck_coefficient_at_that_power_factor_microvolt_per_K": {"300 K": -100}}, "gap_of_these_bands_eV": 2.45}, "ground_state": {"method": "r²SCAN+rVV10", "program": "dft", "energy_above_hull_meV_per_atom": 18, "magnetic_order": "none"}, "notes_on_the_results": {"notes": ["The bands are r²SCAN's, corrected by a fit to HSE06's own levels at 41 k-points. Near the edges the fit misses a point that is left out of it by about 8 meV, on average.", "The bands have a gap of 2.45 eV, against a gap of 2.08 eV in r²SCAN with spin–orbit coupling.", "Within 0.3 eV of their bottom, the conduction bands have minima at Γ (one valley), at Γ (one valley, 0.06 eV higher), at Γ (one valley, 0.09 eV higher), at the zone-boundary point k = (0.5, 0.5, 0) (2 valleys, 0.14 eV higher) and further off at other points. Here k is in the reciprocal axes of the conventional cell. Valleys with a barrier of under 15 meV between them count as one.", "The highest power factor is sought among the dopings of 10¹⁷ to 10²¹ per cm³ that give the coefficient the carriers' own sign, and leave the Fermi level within 0.5 eV of the gap. At 900 K it is still rising at one of those limits. At 300 K its coefficient is under 100 μV/K in size, so the carriers' own conduction of heat would leave a poor thermoelectric."], "on_the_method": {"known_error": "In our only tests with gaps over 1 eV in r²SCAN, on three oxides and TiCoSb, whose gaps reach 2.2 eV, it fell short of all 14 measured coefficients, typically by a third."}}, "run_times": {"this_property": ["r²SCAN single point, 2 runs (8 atoms): 7 s (75 k-points) and 13 s (200 k-points) on 4 vCPUs (AMD EPYC).", "r²SCAN single point with band energies, 3 runs (8 atoms, 75 k-points): from 10 s (bands at 9 k-points) to 19 s (bands at 49 k-points) on 4 vCPUs (AMD EPYC), summing to 39 s.", "r²SCAN+SOC single point with band energies, 3 runs (8 atoms, 75 k-points): from 18 s (bands at 27 k-points) to 42 s (bands at 95 k-points) on 16 vCPUs (AMD EPYC), summing to 1.7 min.", "r²SCAN+SOC single point with band energies, 3 runs (8 atoms, 75 k-points): from 28 s (bands at 5 k-points) to 29 s (bands at 7 k-points) on 4 vCPUs (AMD EPYC), summing to 86 s.", "Gaussian-process model of a hybrid's correction to the bands, 3 runs: 2 s each on 4 vCPUs (AMD EPYC), summing to 6 s.", "HSE06+SOC single point with band energies, 2 runs (8 atoms, 16 k-points, light settings): 3.1 min (bands at 16 k-points) and 3.5 min (bands at 20 k-points) on 16 vCPUs (AMD EPYC).", "BoltzTraP2, band interpolation and Boltzmann transport (8 atoms, 18 bands, 188 irreducible k-points): 18 s on 4 vCPUs (AMD EPYC).", "BoltzTraP2, band interpolation and search for valleys (8 atoms, 18 bands, 188 irreducible k-points): 13 s on 4 vCPUs (AMD EPYC).", "Together these used 2.4 vCPU-hours."]}}